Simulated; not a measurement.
{"formula": "BaAcFeO4", "space_group": "I4mm", "property": "Bader charges", "method": {"name": "r²SCAN+U (U = 2.5 eV on Fe), with Bader's analysis of the density", "program": "our DFT code", "known_error": "In our tests on over 100 crystals, our DFT code's and VASP's mean charges of an element differed by 0.01 e in the median, and by about 0.3 e at most, in perchlorates, where our DFT code's match a calculation with all the electrons."}, "notes": ["Sites are numbered by element in the order of the structure's list, and are given only where an element's atoms differ by 0.05 e or more.", "A Bader charge is not an oxidation state: in a salt it's usually smaller, and in an alloy it also counts how the atoms share the space.", "Our own script averages the atoms' charges, and gives any maximum of the density on a bond between two like atoms of a non-metal or metalloid to those atoms.", "The values leave out spin–orbit coupling.", "The remaining notes are on the crystal's structure and ground state.", "In our tests on oxides, the gap in r²SCAN with a U missed measured ones by 0.5 eV on average, and was about as often too wide as too narrow.", "r²SCAN+U can choose the wrong magnetic order, or give one to a crystal that really has none."], "structure": {"cell": {"a": 3.983, "c": 13.205}, "sites": [["Ba", "2a", 0, 0, 0], ["Fe", "2a", 0, 0, 0.3626], ["Ac", "2a", 0, 0, 0.7178], ["O", "2a", 0, 0, 0.196], ["O", "2a", 0, 0, 0.5208], ["O", "4b", 0, 0.5, 0.3486]], "relaxed_in": "r²SCAN+U (U = 2.5 eV on Fe)", "starting_structure": "a calculated one from the Alexandria database"}, "values": {"mean_charges_e": {"Ba": 1.52, "Fe": 1.85, "Ac": 2.24, "O": -1.4}, "charges_of_unlike_sites_e": {"O1": -1.44, "O2": -1.42, "O3": -1.37}, "mean_basin_volumes_Å3": {"Ba": 22.0, "Fe": 7.5, "Ac": 21.4, "O": 13.5}}, "ground_state": {"method": "r²SCAN+U", "program": "our DFT code", "energy_above_hull_meV_per_atom": 0, "magnetic_order": "antiferromagnetic"}, "run_times": {"this_property": ["Our DFT code, r²SCAN+U single point with Bader charges (14 atoms, 200 k-points, spin-polarised): 14 s on 16 vCPUs (AMD EPYC)."]}}